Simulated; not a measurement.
{"property": "core-level binding energies and their shifts (XPS)", "surface": "bare W(110)", "species": "ClF3 (chlorine trifluoride), after a reaction on the surface. It is split into Cl (bonded to the surface's W) and 3 × F (bonded to the surface's W). Within the adsorbate 3 Cl–F bonds opened.", "structure_from": "r²SCAN+rVV10 in our DFT code relaxed it, after a search with a learned potential. That search was for the whole adsorbate and met this product on the way, so other products may lie lower, and the barrier to it wasn't calculated. In that functional it lies at -13.32 eV from the clean slab and the free adsorbate.", "series": ["Core levels of the products of the adsorption of fluorinating gases on bare W(110), changing the gas", "Core levels of the products of the adsorption of the compounds MF3 on bare W(110), changing the central atom M", "Core levels of the products of the adsorption of ClF3 on the close-packed faces of bare metals, changing the metal", "Core levels of the products of the adsorption of ClF3 on the metals, nitrides and oxides that meet in selective deposition, changing the surface"], "slab": "The slab was cut from the bulk crystal, with 4 atomic layers. The lowest 2 are held at the bulk's places. Here its cell has 64 W, Cl and 3 F in all, on 1.13 nm², which makes 0.88 of the added species per nm².", "definition": "A binding energy is the energy that takes one electron out of that atom's core shell, with the other electrons relaxed and the nuclei held, as in the main line of an X-ray photoelectron spectrum (XPS). It counts from the Fermi level. For a shift from a gas, the clean face's work function is added. A shift is this line less the other, so that a positive one is a higher binding energy. Its initial-state part is the change in the depth of the shell's Kohn–Sham level without a hole, and its final-state part is the rest, which is negative where the hole is better screened. Satellites, multiplets and vibrations are left out.", "method": "Plane-wave PAW DFT in VASP 6.6.1, in r²SCAN, RPBE and PBEsol, all on that one structure, with a cutoff of 450 eV, real-space projectors, Gaussian smearing of 0.15 eV, a Γ-centred 3×3 mesh, and the Coulomb kernel cut off across the vacuum. The PAW files are W_sv_GW, Cl_GW and F. Each energy is the difference of two self-consistent total energies, with and without the hole (ΔSCF). The hole is spherical and has no spin, and the rest of the core is frozen. The runs have no spin. The electron goes to the Fermi level. Our own classical correction, for a charge and its mirror image with the calculated dipole, takes out the repulsion of the hole's periodic images. Charges are Bader's, from critic2, and count the hole's own. They're only a rough guide to a shift, since a hole makes its atom's basin swell, and the border between two atoms of one element moves easily. So a species' gain of Bader electrons overstates what the hole draws from the slab, most of all where its atom is bonded to the surface. A bond here is a distance within about 0.4 Å of the sum of two covalent radii.", "scale": "The calculation gives only differences, so each functional is made to match one measured line of each element, which no shift depends on: Cl 2p3/2 at 207.39 eV in HCl gas (as given by Beach, 1985); F 1s at 694.31 eV in HF gas (as given by Beach, 1985); W 4f7/2 at 31.4 eV from the Fermi level in tungsten (as given by the X-Ray Data Booklet).", "known_errors": "Our lab check was on faces of metals, clean and with atoms or small molecules. r²SCAN missed 19 measured shifts of the substrate's own top atoms by 0.07 eV on average, or 20% of their mean size (RPBE by 0.06 eV and PBEsol by 0.06 eV), and by 0.1 at most, and had the right sign in 15 of the 15 of 0.2 eV or more. It missed 34 binding energies by 0.20 eV on average, or 0.05% (RPBE by 0.26 eV and PBEsol by 0.27 eV), and by 0.7 at most. In a change of those from one species or surface to another it missed by 0.29 eV, or 23% of the changes' mean size. That met our own marks. It had no case like this one, with such a species on this sort of substrate, so these values' errors may be larger. On the molecules by which we chose the PAW files, r²SCAN's shifts differed on average from those of all-electron PySCF, whose whole core relaxes, by 0.09 eV for Cl (3%; 7 molecules; 0.03 eV in the final-state part alone), 0.03 eV for F (3%; 8 molecules; 0.01 eV in the final-state part alone) and 0.07 eV for W (1%; 4 molecules; 0.03 eV in the final-state part alone). In tests on Al, Cu or Ru, a line moved by 0.02 eV on average and 0.07 at most with the holes twice as far apart, at the same coverage (6 holes, in PBEsol); by 0.01 eV on average and 0.02 at most with a finer k-mesh (6 holes, in PBEsol); by 0.04 eV on average and 0.14 at most with a cutoff of 600 eV and exact projectors (6 holes, in r²SCAN). At the top of a tall species the holes' distance moved one by 0.11 eV. No thicker slab of a metal was tested. No shift of a surface species from a free molecule was checked against measurements, and such a one also has the error of the face's vacuum level. The lines are for this coverage, and include the field of the species in the other cells. In three PBEsol tests outside metals, a quarter of the coverage moved a line by 0.14 to 0.37 eV, or 14 to 27% of the species' change to the vacuum level. A line also depends on its structure: bonds 0.02 Å shorter moved one molecule's Hf 4f by 0.22 eV.", "substrate": {"about": "Its own lines are of a hole in a supercell of 64 atoms of the bulk crystal, at the slab's calculated lattice. The scales' crystals have lattices of their own, so even a pure metal's line can differ a little from the one that sets its scale.", "binding_energy_eV": {"W 4f7/2": {"r²SCAN": 31.39, "RPBE": 31.39, "PBEsol": 31.39}}, "clean_face's_work_function_eV": {"r²SCAN": 4.92, "RPBE": 4.68, "PBEsol": 4.92}, "work_function_with_the_species_in_r²SCAN_eV": 4.76}, "lines": [{"line": "Cl 2p3/2", "atom": "Cl1", "which_is": "Cl, bonded to 3 W of the surface", "atoms_like_it_with_itself": 1, "bond_lengths_ang": {"surface W": [2.48, 2.58, 2.59]}, "height_over_the_clean_face's_outermost_heavy_atom_ang": 1.9, "binding_energy_eV": {"r²SCAN": 199.64, "RPBE": 199.67, "PBEsol": 199.7}, "shifts": [{"from": "free ClF3's Cl bonded to 3 F", "eV": {"r²SCAN": -8.24, "RPBE": -8.13, "PBEsol": -7.97}, "initial-state_part_in_r²SCAN_eV": -4.28, "final-state_part_in_r²SCAN_eV": -3.96}], "in_r²SCAN": {"bader_charge_without_and_with_the_hole_e": [-0.62, -0.11], "species'_gain_of_bader_electrons_with_the_hole": 0.51, "correction_for_the_hole's_images_already_included_eV": 0.0}}, {"line": "F 1s", "atom": "F2", "which_is": "F, bonded to 3 W of the surface", "atoms_like_it_with_itself": 2, "bond_lengths_ang": {"surface W": [2.1, 2.18, 2.56]}, "height_over_the_clean_face's_outermost_heavy_atom_ang": 1.5, "binding_energy_eV": {"r²SCAN": 684.79, "RPBE": 684.76, "PBEsol": 684.87}, "shifts": [{"from": "free ClF3's F bonded to Cl (the mean of 3 such atoms, at 693.16 eV in r²SCAN, which lie from 692.35 to 694.77)", "eV": {"r²SCAN": -3.45, "RPBE": -3.55, "PBEsol": -3.39}, "initial-state_part_in_r²SCAN_eV": -0.18, "final-state_part_in_r²SCAN_eV": -3.27}], "in_r²SCAN": {"bader_charge_without_and_with_the_hole_e": [-0.74, -0.08], "species'_gain_of_bader_electrons_with_the_hole": 0.37, "range_of_the_like_atoms'_initial-state_shifts_from_this_one_eV": [0.0, 0.17], "correction_for_the_hole's_images_already_included_eV": 0.0}}, {"line": "F 1s", "atom": "F3", "which_is": "F, bonded to 2 W of the surface", "atoms_like_it_with_itself": 1, "bond_lengths_ang": {"surface W": [2.11, 2.12]}, "height_over_the_clean_face's_outermost_heavy_atom_ang": 1.6, "binding_energy_eV": {"r²SCAN": 684.47, "RPBE": 684.48, "PBEsol": 684.59}, "shifts": [{"from": "free ClF3's F bonded to Cl (the mean of 3 such atoms, at 693.16 eV in r²SCAN, which lie from 692.35 to 694.77)", "eV": {"r²SCAN": -3.78, "RPBE": -3.83, "PBEsol": -3.67}, "initial-state_part_in_r²SCAN_eV": -0.64, "final-state_part_in_r²SCAN_eV": -3.14}], "in_r²SCAN": {"bader_charge_without_and_with_the_hole_e": [-0.73, -0.06], "species'_gain_of_bader_electrons_with_the_hole": 0.36, "correction_for_the_hole's_images_already_included_eV": 0.0}}, {"line": "W 4f7/2", "atom": "W4", "which_is": "surface W bonded to 10 W, and to 2 F of the species", "atoms_like_it_with_itself": 1, "bond_lengths_ang": {"W": "2.63 to 3.27", "species F": [2.11, 2.56]}, "height_over_the_clean_face's_outermost_heavy_atom_ang": 0.1, "binding_energy_eV": {"r²SCAN": 31.51, "RPBE": 31.5, "PBEsol": 31.51}, "shifts": [{"from": "the substrate's own line", "eV": {"r²SCAN": 0.12, "RPBE": 0.11, "PBEsol": 0.12}, "initial-state_part_in_r²SCAN_eV": 0.37, "final-state_part_in_r²SCAN_eV": -0.25}], "in_r²SCAN": {"bader_charge_without_and_with_the_hole_e": [0.31, -0.2], "correction_for_the_hole's_images_already_included_eV": 0.0}}, {"line": "W 4f7/2", "atom": "W5", "which_is": "surface W bonded to 10 W, and to F and Cl of the species", "atoms_like_it_with_itself": 1, "bond_lengths_ang": {"W": "2.64 to 3.20", "species F": [2.35], "species Cl": [2.58]}, "height_over_the_clean_face's_outermost_heavy_atom_ang": 0.1, "binding_energy_eV": {"r²SCAN": 31.42, "RPBE": 31.42, "PBEsol": 31.43}, "shifts": [{"from": "the substrate's own line", "eV": {"r²SCAN": 0.03, "RPBE": 0.02, "PBEsol": 0.03}, "initial-state_part_in_r²SCAN_eV": 0.29, "final-state_part_in_r²SCAN_eV": -0.26}], "in_r²SCAN": {"bader_charge_without_and_with_the_hole_e": [0.24, -0.28], "correction_for_the_hole's_images_already_included_eV": 0.0}}, {"line": "W 4f7/2", "atom": "W6", "which_is": "surface W bonded to 10 W, and to F of the species", "atoms_like_it_with_itself": 5, "bond_lengths_ang": {"W": "2.62 to 3.20", "species F": [2.12]}, "height_over_the_clean_face's_outermost_heavy_atom_ang": 0.1, "binding_energy_eV": {"r²SCAN": 31.37, "RPBE": 31.37, "PBEsol": 31.38}, "shifts": [{"from": "the substrate's own line", "eV": {"r²SCAN": -0.02, "RPBE": -0.02, "PBEsol": -0.01}, "initial-state_part_in_r²SCAN_eV": 0.19, "final-state_part_in_r²SCAN_eV": -0.21}], "in_r²SCAN": {"bader_charge_without_and_with_the_hole_e": [0.26, -0.29], "range_of_the_like_atoms'_initial-state_shifts_from_this_one_eV": [-0.11, 0.12], "correction_for_the_hole's_images_already_included_eV": 0.0}}, {"line": "W 4f7/2", "atom": "W7", "which_is": "surface W bonded to 10 W, and to Cl of the species", "atoms_like_it_with_itself": 2, "bond_lengths_ang": {"W": "2.62 to 3.19", "species Cl": [2.48]}, "height_over_the_clean_face's_outermost_heavy_atom_ang": 0.0, "binding_energy_eV": {"r²SCAN": 31.2, "RPBE": 31.21, "PBEsol": 31.22}, "shifts": [{"from": "the substrate's own line", "eV": {"r²SCAN": -0.19, "RPBE": -0.18, "PBEsol": -0.17}, "initial-state_part_in_r²SCAN_eV": 0.0, "final-state_part_in_r²SCAN_eV": -0.19}], "in_r²SCAN": {"bader_charge_without_and_with_the_hole_e": [0.14, -0.43], "range_of_the_like_atoms'_initial-state_shifts_from_this_one_eV": [0.0, 0.11], "correction_for_the_hole's_images_already_included_eV": 0.0}}], "agreement_of_the_functionals": {"shifts_whose_sign_they_agree_on": 5, "shifts_whose_sign_they_disagree_on": 0, "other_shifts_within_0.1_eV_of_zero_in_one_or_more": 2, "their_mean_span": "0.09 eV, or 4% of the shifts' mean size"}, "clean_face's_top_atoms'_binding_energies_in_r²SCAN_eV": ["W bonded to 10 W, 0.0 Å deep: 31.16", "W bonded to 14 W, 2.2 Å deep: 31.40"], "structure": {"about": "In Å, with z along the outward normal. The atoms with lines are numbered, and the rest of the species and the slab's nearest atoms follow.", "cell_ang": [[10.951, 0.0, 0.0], [-3.65, 10.325, 0.0], [0.0, 0.0, 19.0]], "atoms": ["Cl1 0.00 0.00 0.00", "F2 3.90 -1.15 -0.42", "F3 5.62 1.00 -0.28", "W4 4.20 0.96 -1.85", "W5 -0.23 -1.77 -1.87", "W6 7.02 0.81 -1.86", "W7 -1.32 0.91 -1.89", "F -1.93 -2.56 -0.45", "W 5.20 -1.82 -1.93", "W -3.16 -1.69 -1.92", "W 2.41 -1.78 -1.88", "W -2.15 -4.33 -1.91", "W 1.52 0.89 -1.90", "W 3.32 3.44 -1.94", "W -2.14 3.44 -1.93", "W 5.14 2.14 -4.06", "W 0.59 -0.45 -4.06", "W -0.32 2.13 -4.08", "W -2.15 -0.44 -4.06", "W 0.64 -4.32 -1.93", "W 6.05 -0.43 -4.07", "W -1.24 -3.03 -4.07", "W 7.88 2.13 -4.08", "W 3.31 -0.43 -4.05", "W 6.07 3.52 -1.95", "W 1.49 -3.02 -4.09", "W 2.42 2.14 -4.10", "W 0.60 3.44 -1.94", "W 3.31 -4.34 -1.94"]}, "run_times": ["the ground state of a slab in VASP, in PBEsol and then RPBE and then r²SCAN (68 atoms): 7,458 s on 16 vCPUs (AMD EPYC).", "a core hole of a slab in VASP, in PBEsol and then RPBE and then r²SCAN, 7 runs (68 atoms): 2,825 to 8,453 s each on 16 vCPUs (AMD EPYC, Intel Xeon)."]}